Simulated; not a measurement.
{"formula": "BaPt6Ga4", "space_group": "P-6m2", "property": "orbital make-up of the electronic states", "method": {"name": "r²SCAN, with Löwdin's projections of the states", "program": "our DFT code", "known_error": "In our tests on 61 crystals, our DFT code and VASP agreed within 0.05 eV on a centre and 1 point on a share nine times in ten, but another choice of orbitals often changes a share by 10 to 60% of itself, and typically moves a centre by 0.1 eV, or by 0.3 for an early metal's d and 0.7 for a metal's p."}, "notes": ["Our DFT code projects the states on free atoms' orbitals, made orthogonal by Löwdin's method, and our own script averages over energy, so counts and shares are approximate.", "A shell's centre is the mean energy of the middle 80% of its filled states, over all its element's atoms, and its marks are the means around their 10% and 90% points. Its count includes its share of the bonds, so a formally empty shell has one too.", "Energies are from the Fermi level, and states are counted down to −12 eV, or −17 for Ba 5p, Ga 4s and Ga 4p. A shell may have gaps between its marks, so its centre is a mean and needn't be a level. Weight in a distant band can pull a mark far out, and the centre too.", "Densities of states are of both spins, and are converged to about 5%, except beside narrow peaks and in dips. Those at the Fermi level are averaged over about 0.1 eV, so beside a steep edge they take in its tail.", "The rest of the states lies in shells that aren't named, such as most elements' outer s, or in no orbital, as between the atoms. Most metals' empty p shells aren't projected on, so their neighbours' counts and shares take in part of that weight.", "The empty d shell of Ba is projected on for the shares, and not for the counts.", "The d shell of Ba is wide enough to take in part of the neighbours' states, so its weight at the Fermi level can be too high.", "These states are calculated without spin–orbit coupling, which would split Ba 5p and Pt 5d."], "structure": {"cell": {"a": 7.371, "c": 4.007}, "sites": [["Ba", "1a", 0, 0, 0], ["Pt", "3j", 0.5328, 0.4672, 0], ["Pt", "3k", 0.2025, 0.7975, 0.5], ["Ga", "1c", "1/3", "2/3", 0], ["Ga", "3k", 0.7989, 0.2011, 0.5]], "relaxed_in": "r²SCAN", "starting_structure": "a calculated one from the Alexandria database"}, "values": {"filled_shells": {"Ba 5p": {"electrons_per_atom": 5.9, "centre_eV": -13.08, "lower_mark_eV": -13.4, "upper_mark_eV": -10.5}, "Pt 5d": {"electrons_per_atom": 9.0, "centre_eV": -3.53, "lower_mark_eV": -5.7, "upper_mark_eV": -1.8}, "Ga 4s": {"electrons_per_atom": 1.2, "centre_eV": -7.18, "lower_mark_eV": -9.9, "upper_mark_eV": -1.6}, "Ga 4p": {"electrons_per_atom": 2.2, "centre_eV": -4.31, "lower_mark_eV": -8.4, "upper_mark_eV": -1.0}}, "states_at_the_fermi_level_per_eV_per_atom": 0.47, "mean_states_per_eV_per_atom_in_ranges_from_the_fermi_level": {"−1.5 to 0 eV": 0.33, "−0.3 to 0 eV": 0.32, "0 to 0.3 eV": 0.49, "0 to 1.5 eV": 0.38}, "shares_at_the_fermi_level_percent": {"Pt 5d": 42, "Ga 4p": 28, "Ba 5d": 11, "Ga 4s": 6, "the rest": 13}, "states_at_the_fermi_level_per_eV_per_atom_of_its_element": {"Ba 5d": 0.57, "Pt 5d": 0.36, "Ga 4s": 0.081, "Ga 4p": 0.36}}, "ground_state": {"method": "r²SCAN", "program": "our DFT code", "energy_above_hull_meV_per_atom": 38, "magnetic_order": "none"}, "notes_on_the_results": {"notes": ["Within 1.5 eV of the Fermi level the density of states, per eV and atom and averaged over about 0.1 eV, is highest (0.68) at −1.40 eV. Within 1.5 eV of the Fermi level it is lowest (0.19) at −0.80 eV."]}, "run_times": {"this_property": ["Our DFT code, r²SCAN single point with density of states, 2 runs (11 atoms, 324 k-points, 1,936-point k-mesh for the density of states): 33 to 36 s each on 16 vCPUs (AMD EPYC).", "Of these, the runs added for the analysis of the shells (methods run: r²SCAN) used 9.6 vCPU-minutes.", "Of these, the runs added for the analysis of the Fermi level (methods run: r²SCAN) used 8.8 vCPU-minutes.", "A calculation may also rest on runs that weren't added for it."]}}